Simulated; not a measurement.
{"material": "amorphous TiO₂ on GaN", "family": "amorphous insulators on GaN and silicon carbide", "design": {"channel": "GaN", "host": "Ti", "guest": null, "share": 0.4, "nitrogen": 0}, "what": "one cell of amorphous TiO₂", "formula": "Ti35O70", "method": "Quenched from the melt with the learned potential PET-MAD, which also gave the vibrations, and relaxed with its cell in r²SCAN (our DFT code). The gap with vibrations is from one snapshot, so its difference from the gap at rest is noisy. A gap is at Γ. It passes over one filled level for every 20 anions, and up to as many empty ones that are spread over fewer than ten atoms. The number of empty levels that are passed over is 0 in r²SCAN, 0 in HSE06, and in dielectric-dependent PBE0 0 at rest and 3 in the snapshot. So those four gaps may not all end on the same level. With no empty level passed over in each, and the same filled ones, the gaps would be 3.26, 4.43, 4.73 and 4.45 eV. Our DFT code is version 0.2.0, and VASP is version 6.6.1, in our patched build r10. PET-MAD gives forces in two ways, as the gradient of its energy and by a quicker direct prediction, which needn't agree with it. This cell was quenched with the gradient, and the glasses in the method's own check against measurements with the direct forces. The optical permittivity is from r²SCAN in VASP.", "check_against_measurements": {"summary": "Barriers for holes were compared with 18 photoemission values from three groups, mostly of simple oxides on GaN. A change of insulator within one group's values was 0.63 eV off, against 1.03 eV for predicting no change, but among the metal oxides alone it was hardly better than predicting no change. Barriers for electrons failed the same check (1.6 eV off, no better than no change), and oxynitrides, the interface's own dipole and the other properties are unchecked.", "properties": {"barrier for holes": {"bar": "missed, with an error in a change of 0.63 eV, where 0.5 was allowed and predicting no change gives 1.03", "least_change_taken_as_resolved": "0.65 eV"}}, "failed": {"barrier for electrons": "an error in a change of 1.63 eV, against a bar of 0.50 and 1.60 for predicting no change"}}, "known_limit": "Against 12 measured cases on GaN and SiC, ten of this method's conduction edges were within about 0.8 eV, as often high as low. MgO's was about 3 eV too low, and that of an oxide of Al and Ti 1.5 eV too high. So a change in the barrier for electrons between insulators was no better than predicting none.", "caveats": ["By our own rule, a cell is partly crystallised if its cations' strongest Bragg peak is over half a perfect crystal's. Glassy ones have 0.15 to 0.4 of it, and some lie between.", "The hybrid's gaps of these glasses can miss those of real films by about 2 eV either way. Silica's is 9.9 eV against a measured 8.9 (Afanas'ev and Stesmans, 2000), and MgO's barriers on GaN are 2.3 eV for holes and 0.1 for electrons, against a measured 1.2 and 2.8 (Supardan and colleagues, 2019)."], "quench_ps": 13.8, "partly_crystallised": false, "density_g_cm3": 3.394, "optical_permittivity_zz": 4.971, "gap_ev": {"r2scan": 3.262, "hse06": 4.431, "dielectric_dependent_pbe0": 4.732, "dielectric_dependent_pbe0_with_vibrations": 4.673}, "cations": {"Ti": {"anions_around": 5.257, "median_bond_angstrom": 1.906}}, "largest_force_left_ev_angstrom": 0.032, "structure_from_learned_potential": {"lattice_angstrom": [[11.218, 0.0, 0.0], [0.0, 11.218, 0.0], [0.0, 0.0, 11.218]], "sites_fractional": [["O", 0.8038, 0.5223, 0.7324], ["Ti", 0.1317, 0.4522, 0.3409], ["Ti", 0.3437, 0.0779, 0.0502], ["O", 0.192, 0.4797, 0.1632], ["Ti", 0.1272, 0.7334, 0.8489], ["O", 0.0753, 0.2507, 0.1439], ["O", 0.1756, 0.6704, 0.6879], ["Ti", 0.8, 0.2717, 0.9319], ["O", 0.0395, 0.4306, 0.6757], ["O", 0.4662, 0.5867, 0.1056], ["Ti", 0.4211, 0.9313, 0.7759], ["O", 0.7356, 0.5124, 0.5114], ["O", 0.9211, 0.129, 0.9462], ["Ti", 0.6076, 0.4943, 0.0218], ["O", 0.9986, 0.6375, 0.8378], ["O", 0.8565, 0.2854, 0.7722], ["O", 0.9234, 0.8909, 0.4269], ["O", 0.0613, 0.3197, 0.3869], ["O", 0.1086, 0.8662, 0.5828], ["Ti", 0.489, 0.732, 0.1991], ["O", 0.5867, 0.6524, 0.6449], ["O", 0.5425, 0.6887, 0.3546], ["Ti", 0.2889, 0.5876, 0.0826], ["O", 0.4858, 0.0721, 0.1213], ["O", 0.7279, 0.0854, 0.7188], ["O", 0.4515, 0.2673, 0.802], ["O", 0.9701, 0.9743, 0.0994], ["Ti", 0.935, 0.2159, 0.4044], ["O", 0.7636, 0.9257, 0.2864], ["O", 0.6441, 0.3142, 0.6573], ["O", 0.1343, 0.5486, 0.4747], ["Ti", 0.6024, 0.1876, 0.7569], ["Ti", 0.7475, 0.67, 0.6539], ["Ti", 0.7436, 0.9491, 0.44], ["O", 0.5171, 0.4735, 0.8947], ["O", 0.4251, 0.8751, 0.6087], ["O", 0.2814, 0.8331, 0.7712], ["O", 0.2981, 0.3935, 0.3487], ["Ti", 0.7003, 0.2865, 0.2321], ["O", 0.8929, 0.7552, 0.1991], ["Ti", 0.9536, 0.1516, 0.1254], ["O", 0.3784, 0.2662, 0.5552], ["O", 0.5876, 0.3697, 0.3378], ["O", 0.769, 0.7272, 0.8032], ["O", 0.7597, 0.8208, 0.5646], ["O", 0.3584, 0.687, 0.525], ["Ti", 0.2648, 0.8049, 0.6075], ["Ti", 0.882, 0.5944, 0.1944], ["O", 0.3609, 0.5059, 0.7137], ["O", 0.808, 0.0908, 0.4918], ["Ti", 0.4235, 0.3257, 0.4079], ["Ti", 0.9325, 0.899, 0.2529], ["O", 0.5784, 0.8058, 0.0891], ["O", 0.4455, 0.8849, 0.2743], ["Ti", 0.6597, 0.8, 0.944], ["Ti", 0.065, 0.5757, 0.6148], ["O", 0.9382, 0.0981, 0.279], ["Ti", 0.2495, 0.8677, 0.2625], ["O", 0.8787, 0.2836, 0.5564], ["O", 0.2559, 0.0558, 0.6587], ["Ti", 0.3463, 0.1894, 0.6871], ["Ti", 0.3786, 0.4097, 0.8389], ["O", 0.3116, 0.7204, 0.1971], ["O", 0.7268, 0.5502, 0.2511], ["O", 0.2341, 0.2951, 0.7654], ["Ti", 0.4493, 0.5778, 0.6015], ["Ti", 0.1732, 0.3448, 0.0513], ["O", 0.4876, 0.4801, 0.4835], ["O", 0.7611, 0.4328, 0.9391], ["Ti", 0.8406, 0.5844, 0.8957], ["O", 0.6113, 0.3649, 0.1098], ["O", 0.0334, 0.1551, 0.7251], ["Ti", 0.9289, 0.9647, 0.9422], ["Ti", 0.7804, 0.3914, 0.632], ["O", 0.2946, 0.8749, 0.4295], ["Ti", 0.4567, 0.8336, 0.4454], ["Ti", 0.0979, 0.0374, 0.6198], ["Ti", 0.0698, 0.3076, 0.7749], ["O", 0.6599, 0.2047, 0.9087], ["O", 0.9294, 0.6717, 0.5938], ["O", 0.8283, 0.3123, 0.327], ["O", 0.2549, 0.9873, 0.1522], ["Ti", 0.9359, 0.8383, 0.572], ["O", 0.0952, 0.8552, 0.2782], ["O", 0.7801, 0.9065, 0.9545], ["Ti", 0.5205, 0.0558, 0.28], ["O", 0.431, 0.1694, 0.3415], ["O", 0.8216, 0.2507, 0.1036], ["O", 0.0531, 0.1104, 0.4935], ["O", 0.0618, 0.3511, 0.9298], ["Ti", 0.634, 0.5241, 0.3836], ["O", 0.5736, 0.9563, 0.4377], ["O", 0.9313, 0.9745, 0.6688], ["O", 0.9169, 0.5648, 0.0408], ["O", 0.2105, 0.6836, 0.9797], ["O", 0.6596, 0.1384, 0.2717], ["O", 0.6998, 0.6395, 0.9883], ["O", 0.0484, 0.8742, 0.8769], ["Ti", 0.8621, 0.134, 0.6534], ["O", 0.2848, 0.2308, 0.0345], ["O", 0.3599, 0.0165, 0.9028], ["O", 0.4853, 0.079, 0.7063], ["O", 0.2875, 0.4595, 0.9669], ["O", 0.9972, 0.5318, 0.2809], ["O", 0.5421, 0.8498, 0.8436]]}, "structure_after_r2scan": {"lattice_angstrom": [[11.163, -0.028, 0.049], [-0.028, 10.995, 0.455], [0.049, 0.455, 11.161]], "sites_fractional": [["O", 0.8098, 0.5307, 0.734], ["Ti", 0.1403, 0.4491, 0.3387], ["Ti", 0.3523, 0.0999, 0.0316], ["O", 0.1897, 0.4985, 0.159], ["Ti", 0.1273, 0.751, 0.8417], ["O", 0.0919, 0.267, 0.1417], ["O", 0.1762, 0.663, 0.6963], ["Ti", 0.7843, 0.28, 0.9485], ["O", 0.0368, 0.4073, 0.6749], ["O", 0.4704, 0.6048, 0.0991], ["Ti", 0.4253, 0.9286, 0.7729], ["O", 0.7309, 0.5199, 0.5224], ["O", 0.939, 0.1757, 0.9569], ["Ti", 0.6039, 0.5069, 0.0287], ["O", 0.9869, 0.6697, 0.8479], ["O", 0.8544, 0.312, 0.7941], ["O", 0.9314, 0.8767, 0.408], ["O", 0.0745, 0.3078, 0.3942], ["O", 0.1072, 0.8658, 0.5995], ["Ti", 0.4983, 0.7452, 0.1926], ["O", 0.5656, 0.6345, 0.6604], ["O", 0.5457, 0.6892, 0.3522], ["Ti", 0.2873, 0.6124, 0.0796], ["O", 0.4887, 0.0967, 0.1108], ["O", 0.7055, 0.0854, 0.7184], ["O", 0.4237, 0.2509, 0.8023], ["O", 0.981, 0.997, 0.0896], ["Ti", 0.9448, 0.2073, 0.4153], ["O", 0.7758, 0.9246, 0.2589], ["O", 0.6362, 0.3289, 0.6749], ["O", 0.1625, 0.5324, 0.4726], ["Ti", 0.5868, 0.1912, 0.7653], ["Ti", 0.7245, 0.6619, 0.6538], ["Ti", 0.7502, 0.9309, 0.4148], ["O", 0.5191, 0.4697, 0.8976], ["O", 0.438, 0.8714, 0.6038], ["O", 0.2963, 0.8142, 0.7771], ["O", 0.3086, 0.3943, 0.3294], ["Ti", 0.7062, 0.2961, 0.2497], ["O", 0.9069, 0.7511, 0.1721], ["Ti", 0.9649, 0.1681, 0.1332], ["O", 0.3479, 0.2639, 0.5542], ["O", 0.5926, 0.365, 0.3584], ["O", 0.7533, 0.729, 0.7991], ["O", 0.7591, 0.7924, 0.5405], ["O", 0.3546, 0.6872, 0.5319], ["Ti", 0.2689, 0.8133, 0.6109], ["Ti", 0.8861, 0.5861, 0.19], ["O", 0.3405, 0.4701, 0.7212], ["O", 0.803, 0.0704, 0.4754], ["Ti", 0.4212, 0.3215, 0.4112], ["Ti", 0.9419, 0.8909, 0.2323], ["O", 0.5966, 0.8232, 0.0854], ["O", 0.4494, 0.8943, 0.2645], ["Ti", 0.6801, 0.8148, 0.9385], ["Ti", 0.0883, 0.5561, 0.6118], ["O", 0.9603, 0.1045, 0.2893], ["Ti", 0.2581, 0.8818, 0.2539], ["O", 0.8604, 0.263, 0.5721], ["O", 0.2612, 0.0151, 0.6521], ["Ti", 0.3242, 0.1692, 0.687], ["Ti", 0.3827, 0.3986, 0.8668], ["O", 0.3199, 0.7377, 0.1892], ["O", 0.7302, 0.5454, 0.2583], ["O", 0.1668, 0.1905, 0.7493], ["Ti", 0.4314, 0.559, 0.61], ["Ti", 0.1793, 0.372, 0.041], ["O", 0.4785, 0.4763, 0.4881], ["O", 0.746, 0.4418, 0.9429], ["Ti", 0.8399, 0.592, 0.8946], ["O", 0.6076, 0.3746, 0.1253], ["O", 0.9619, 0.1088, 0.7646], ["Ti", 0.9476, 0.0027, 0.9205], ["Ti", 0.7856, 0.3869, 0.6451], ["O", 0.2974, 0.8812, 0.4247], ["Ti", 0.4563, 0.8301, 0.4447], ["Ti", 0.0898, 0.0264, 0.6733], ["Ti", 0.028, 0.2809, 0.7921], ["O", 0.6499, 0.2002, 0.9159], ["O", 0.9596, 0.6524, 0.5764], ["O", 0.8371, 0.3133, 0.3403], ["O", 0.2587, 0.0151, 0.1421], ["Ti", 0.9472, 0.8188, 0.5586], ["O", 0.106, 0.8514, 0.2647], ["O", 0.8067, 0.9257, 0.9335], ["Ti", 0.5211, 0.0631, 0.2736], ["O", 0.4325, 0.1672, 0.3458], ["O", 0.8222, 0.2597, 0.1166], ["O", 0.0307, 0.1054, 0.5441], ["O", 0.0875, 0.369, 0.9098], ["Ti", 0.6323, 0.5262, 0.392], ["O", 0.5824, 0.9463, 0.4216], ["O", 0.9043, 0.9303, 0.6657], ["O", 0.918, 0.5412, 0.0436], ["O", 0.1915, 0.7134, 0.9869], ["O", 0.6648, 0.1402, 0.276], ["O", 0.712, 0.6495, 0.0027], ["O", 0.072, 0.9163, 0.8487], ["Ti", 0.8399, 0.0891, 0.6369], ["O", 0.3041, 0.2693, 0.0015], ["O", 0.3631, 0.0152, 0.8989], ["O", 0.4781, 0.0802, 0.6956], ["O", 0.2908, 0.4988, 0.9618], ["O", 0.9998, 0.5282, 0.2891], ["O", 0.5544, 0.8597, 0.8443]]}, "run_times": ["r²SCAN and HSE06 on the channel's crystal in our DFT code (4 atoms): 11 s on 16 vCPUs (Intel Xeon).", "melt and quench of the insulator on the channel with PET-MAD, 10 runs (285 atoms): 638 to 1,809 s each on 16 vCPUs (AMD EPYC, Intel Xeon).", "r²SCAN relaxation of the stack in our DFT code, 10 runs (375 atoms): 425 to 1,626 s each on 16 vCPUs (AMD EPYC, Intel Xeon).", "melt, quench and vibrations of the glass with PET-MAD, on its energy's gradient, 6 runs (105 atoms): 2,261 to 3,244 s each on 4 vCPUs (Intel Xeon).", "r²SCAN relaxation of the glass in our DFT code, 6 runs (105 atoms): 160 to 539 s each on 16 vCPUs (AMD EPYC).", "levels of the glass in our DFT code, once with HSE06 and twice with dielectric-dependent PBE0, 6 runs (105 atoms): 272 to 1,364 s each on 16 vCPUs (AMD EPYC, Intel Xeon)."]}